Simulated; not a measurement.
{"formula": "Ba2Zn2F9", "space_group": "Pnma", "property": "vacancy", "of": {"defect": "F vacancy", "site": ["F", "4c", 0.1918, 0.25, 0.7311], "charge": 0}, "method": {"name": "r²SCAN supercell, relaxed in a fixed cell", "program": "dft", "known_error": "In 25 pure metals the vacancy's energy was 0.3 eV from the measured one on average and up to 1.1 eV off; no alloy or metallic compound was checked, and of magnetic compounds only two oxides, whose O vacancies were 0.3 and 0.9 eV too high."}, "notes": ["It is in a ferromagnetic supercell of 104 atoms that repeats every 9.3 Å.", "In the compound the chemical potential of F is at most its element's, and wherever it is lower, the vacancy costs less by as much.", "An element's sites are numbered in the order in which the structure lists them.", "The remaining notes are on the crystal's structure and ground state.", "Without a U, r²SCAN can turn an insulating oxide or halide with moments into a metal.", "r²SCAN can give a metal moments that are too large, or that the real one lacks, and can choose the wrong order."], "caution": "The crystal's structure or ground state is in some doubt; see the notes after the results.", "values": {"formation_energy_with_its_atom_put_in_its_element_eV": 0.8, "the_same_with_no_atom_moved_eV": 1.46, "element_as": "F₂ molecules", "change_of_net_moment_muB": -1.0}, "structure": {"cell": {"a": 17.67, "b": 5.624, "c": 7.405}, "sites": [["Ba", "4c", 0.0373, 0.25, 0.2204], ["Ba", "4c", 0.2818, 0.25, 0.4403], ["Zn", "4c", 0.0848, 0.25, 0.7391], ["Zn", "4c", 0.3708, 0.25, 0.9135], ["F", "4c", 0.1918, 0.25, 0.7311], ["F", "4c", 0.2856, 0.25, 0.0722], ["F", "4c", 0.4706, 0.25, 0.7641], ["F", "8d", 0.0757, 0.5012, 0.5525], ["F", "8d", 0.0809, 0.0004, 0.9228], ["F", "8d", 0.1671, 0.5008, 0.2587]], "relaxed_in": "r²SCAN", "starting_structure": "a guess, made by putting other elements into another crystal's structure, and relaxing or resizing it with learned potentials"}, "ground_state": {"method": "r²SCAN", "program": "dft", "energy_above_hull_meV_per_atom": 0, "magnetic_order": "ferromagnetic", "kind_of_order_is_decided_in_this_method": false}, "notes_on_the_results": {"notes": ["Of the sites that DFT relaxed, the cheapest is F1.", "Relaxing moves the nearest atom, Zn, by 0.16 Å outwards. The distances that shorten by 0.4 Å or more, to under 3.6 Å, are 1 Ba–F from 3.24 to 2.80 Å and 1 F–F from 3.78 to 3.27 Å.", "The vacancy is set against the supercell relaxed without it, which lies 0.09 eV under the undistorted crystal. A learned potential (PET-OMat) gave DFT its first guesses. It also pushed the atoms around this vacancy to look for other minima, and the lowest that it reached in that way led DFT to the form that counts. Such a search can miss a still lower one. Also relaxed: F2, 0.04 eV higher (its largest move is F's 0.43 Å); F1 from its first guess, 0.07 eV higher (its largest move is F's 0.38 Å); F6, 0.13 eV higher (its largest move is F's 0.57 Å and its shortest new contact is Ba–F at 2.75 Å); F5, 0.35 eV higher; F4, 0.37 eV higher; F3, 0.41 eV higher. Part of that comparison is only on the relaxation's coarser k-points.", "The remaining notes are on the crystal's structure and ground state.", "The magnetic order is undecided, since the lowest states are too close to rank with confidence.", "The ground state's Fermi level lies about 0.2 eV below a gap of about 6.3 eV, with 4 holes between them for every 52 atoms."]}, "run_times": {"this_property": ["The learned potential PET-OMat, relaxations of a supercell with a vacancy (103 atoms, 6 defect positions): 4.0 min on 16 vCPUs (Intel Xeon).", "r²SCAN relaxation in a fixed cell, 15 runs (16 k-points, spin-polarised): from 1.8 min (103 atoms, 5 steps) to 5.5 min (103 atoms, 12 steps) on 16 vCPUs, summing to 59 min.", "r²SCAN single point, 10 runs (spin-polarised): from 86 s (52 atoms, 32 k-points) to 8.0 min (103 atoms, 96 k-points) on 16 vCPUs, summing to 32 min.", "r²SCAN single point, 3 runs (96 k-points, spin-polarised): from 5.5 min (104 atoms) to 16 min (103 atoms) on 32 vCPUs, summing to 28 min.", "Together these used 40 vCPU-hours.", "Its runs, timed or not, include those on the perfect crystal, but not any shared ones behind its element's energy."]}}